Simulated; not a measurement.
{"formula": "Na2AgHgF8", "space_group": "P-1", "property": "orbital make-up of the electronic states", "method": {"name": "r²SCAN, with Löwdin's projections of the states", "program": "our DFT code", "known_error": "In our tests on 61 crystals, our DFT code and VASP agreed within 0.05 eV on a centre and 1 point on a share nine times in ten, but another choice of orbitals often changes a share by 10 to 60% of itself, and typically moves a centre by 0.1 eV, or by 0.3 for an early metal's d and 0.7 for a metal's p."}, "notes": ["Our DFT code projects the states on free atoms' orbitals, made orthogonal by Löwdin's method, and our own script averages over energy, so counts and shares are approximate.", "A shell's centre is the mean energy of the middle 80% of its filled states, over all its element's atoms, and its marks are the means around their 10% and 90% points. Its count includes its share of the bonds, so a formally empty shell has one too.", "What a shell has below the lowest energy that is counted, as in the 2s bands of N, O and F, is left out, so its count can be short.", "Energies are from the valence-band top, and states are counted down to −12 eV, or −17 for Hg 5d. A shell may have gaps between its marks, so its centre is a mean and needn't be a level. Weight in a distant band can pull a mark far out, and the centre too.", "The shares of the highest filled and the lowest empty state are means over any states that are degenerate with them. Those within 0.3 eV can differ, since a flatter band nearby can outweigh that state.", "The rest of the states lies in shells that aren't named, such as most elements' outer s, or in no orbital, as between the atoms. Most metals' empty p shells aren't projected on, so their neighbours' counts and shares take in part of that weight.", "These states are calculated without spin–orbit coupling, which would split Hg 5d.", "The remaining notes are on the crystal's structure and ground state.", "r²SCAN can choose the wrong magnetic order, or give one to a crystal that really has none."], "caution": "The crystal's structure or ground state is in some doubt; see the notes after the results.", "structure": {"cell": {"a": 3.948, "b": 5.366, "c": 7.906, "alpha": 82.2, "beta": 88.35, "gamma": 82.29}, "sites": [["Na", "2i", 0.4972, 0.4966, 0.7517], ["Ag", "1a", 0, 0, 0], ["Hg", "1b", 0, 0, 0.5], ["F", "2i", 0.0552, 0.2587, 0.2869], ["F", "2i", 0.0687, 0.2173, 0.79], ["F", "2i", 0.4067, 0.7653, 0.971], ["F", "2i", 0.4419, 0.7597, 0.4667]], "relaxed_in": "r²SCAN", "starting_structure": "a calculated one from the Alexandria database"}, "values": {"filled_shells": {"Ag 4d": {"electrons_per_atom": 8.9, "centre_eV": -3.49, "lower_mark_eV": -5.8, "upper_mark_eV": -1.0}, "Hg 5d": {"electrons_per_atom": 9.5, "centre_eV": -5.14, "lower_mark_eV": -6.4, "upper_mark_eV": -1.9}, "F 2p": {"electrons_per_atom": 5.6, "centre_eV": -2.49, "lower_mark_eV": -5.1, "upper_mark_eV": -1.2}}, "shares_within_0.3_eV_of_the_valence_band_top_percent": {"F 2p": 67, "Hg 5d": 31, "Ag 4d": 1, "the rest": 1}, "shares_within_0.3_eV_of_the_conduction_band_bottom_percent": {"F 2p": 64, "Hg 5d": 32, "Ag 4d": 2, "the rest": 2}, "shares_of_the_highest_filled_state_percent": {"F 2p": 68, "Hg 5d": 30, "the rest": 1}, "shares_of_the_lowest_empty_state_percent": {"F 2p": 63, "Hg 5d": 32, "Ag 4d": 3, "the rest": 3}, "other_spins_edge_below_the_valence_band_top_eV": 0.62, "other_spins_edge_above_the_conduction_band_bottom_eV": 0.49, "top_and_bottom_have_opposite_spins": true}, "ground_state": {"method": "r²SCAN", "program": "our DFT code", "energy_above_hull_meV_per_atom": 17, "magnetic_order": "ferromagnetic", "kind_of_order_is_decided_in_this_method": false}, "notes_on_the_results": {"notes": ["The remaining notes are on the crystal's structure and ground state.", "The magnetic order is undecided, since the lowest states are too close to rank with confidence.", "At its size, the gap in r²SCAN is typically 20 to 40% too narrow, by our tests, and can be under half the real one."]}, "run_times": {"this_property": ["Our DFT code, r²SCAN single point with density of states (12 atoms, 192 k-points, 1,078-point k-mesh for the density of states, spin-polarised): 2.1 min on 16 vCPUs (Intel Xeon)."]}}